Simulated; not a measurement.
{"formula": "AgP15", "space_group": "P-1", "property": "point defect", "of": {"defect": "O on P's site", "site": ["P", "2i", 0.3667, 0.5488, 0.6286]}, "method": {"name": "r²SCAN+rVV10 supercell at one k-point, searched from several starting structures in PBEsol, corrected for its size, and set against HSE06's band edges", "program": "VASP 6.6.1, with our DFT code for the band edges and the permittivity, and pydefect 0.10.1 for the correction", "known_error": "Twenty donors' levels were 0.15 eV from measured ones on average, but the seven deeper than 0.1 eV were 0.4 off and the worst 1.4; formation energies were 0.5 eV off for Schottky and Frenkel pairs, nearly all in halides, and a like calculation of neutral oxygen vacancies was 0.8 eV off."}, "notes": ["O₂ is taken as no richer than at 1000 K and 1 bar, and all else is at 0 K.", "Only the nearest neighbours are listed, so longer bonds may be left out.", "The remaining notes are on the crystal's structure and ground state.", "The gap in r²SCAN+rVV10 is typically 20 to 30% too narrow, by our tests."], "structure": {"cell": {"a": 6.986, "b": 8.995, "c": 11.19, "alpha": 100.17, "beta": 99.12, "gamma": 106.04}, "sites": [["Ag", "2i", 0.1678, 0.2754, 0.5006], ["P", "2i", 0.0398, 0.8372, 0.3475], ["P", "2i", 0.0568, 0.4525, 0.2275], ["P", "2i", 0.1099, 0.2362, 0.8538], ["P", "2i", 0.1206, 0.6519, 0.6434], ["P", "2i", 0.1682, 0.8271, 0.0722], ["P", "2i", 0.1813, 0.4949, 0.9027], ["P", "2i", 0.1966, 0.0773, 0.1479], ["P", "2i", 0.2446, 0.6856, 0.3464], ["P", "2i", 0.2684, 0.0797, 0.3506], ["P", "2i", 0.2797, 0.8825, 0.7758], ["P", "2i", 0.3667, 0.5488, 0.6286], ["P", "2i", 0.4111, 0.7758, 0.21], ["P", "2i", 0.459, 0.5674, 0.8262], ["P", "2i", 0.449, 0.9979, 0.651], ["P", "2i", 0.4857, 0.177, 0.095]], "relaxed_in": "r²SCAN+rVV10", "starting_structure": "a calculated one from the Materials Project"}, "values": {"host_band_gap_eV": 1.65, "stable_charges": [1, -1], "transition_levels": [{"charges": "+1/-1", "above_valence_band_eV": 1.1, "below_conduction_band_eV": 0.55}], "formation_energy_with_fermi_level_at_valence_band_top_eV": {"+1": 0.54, "0": 1.77, "-1": 2.73}, "formation_energy_with_fermi_level_in_mid_gap_eV": 1.36, "growth_for_these_energies": {"favours_the_defect": "most", "chemical_potentials_from_elements_at_0_K_eV": {"O": -3.03, "P": 0.0}, "in_equilibrium_with": ["the phases into which the crystal would decompose, in its place", "solid Ag₃P₁₁ from the Materials Project", "solid P₂O₅ from the Materials Project"]}, "capture_of_a_carrier": {"charge_before": -1, "captures": "hole", "zero_phonon_line_eV": 0.97, "relaxation_energy_eV": 0.21, "mean_phonon_energy_meV": 26, "huang_rhys_factor": 8.0, "classical_barrier_to_nonradiative_capture_eV": 0.7, "emission_peak_if_radiative_eV": 0.76, "emission_width_at_300_K_eV": 0.25}}, "ground_state": {"method": "r²SCAN+rVV10", "program": "our DFT code", "energy_above_hull_meV_per_atom": 6, "magnetic_order": "none"}, "notes_on_the_results": {"notes": ["Charges from +1 to −1 were calculated, in a supercell of 64 atoms whose images lie 9.7 Å apart. There, at one k-point, VASP relaxed twelve defect structures with PBEsol, and then, with r²SCAN+rVV10, the best at each charge that the defect held. A relaxation stops, often at its first step in the second functional, once it is predicted to gain under 4 meV more in the first or 8 meV in the second, and that gain is counted. One that runs out of steps may have up to 50 meV left. The size correction (after Kumagai and Oba) uses a static permittivity of 8.7 to 13.1 by axis. Of three sites it is on the one that is lowest at a charge of +1, by 1.46 and 1.53 eV in PBEsol. Its other charges were started only there, and on another site its levels may differ. Of the 15 sites that P has, only three were calculated.", "Aligned by the mean electrostatic potential, HSE06's valence-band top lies 0.28 eV below r²SCAN+rVV10's, and its conduction-band bottom 0.21 eV above r²SCAN+rVV10's, whose gap is 1.16 eV with the supercell's settings. Unless it is said below, a deep level stays put while those edges move, so its depth changes by that edge's shift.", "The level (+1/−1) takes more than one electron at once (negative U), and there the charge 0 lies 0.13 eV higher.", "At a charge of +1, it has 2 P at 1.67 Å, where P had 2 P at 2.17 Å and 1 Ag at 2.50 Å, and lies 0.5 Å off the site. At a charge of −1, it has 1 P at 1.54 Å and 1 Ag at 2.35 Å, where P had 2 P at 2.17 Å and 1 Ag at 2.50 Å, and lies 1.1 Å off the site.", "These energies put the crystal 6 meV per atom above its competing phases, which is within the functional's error, so the chemical potentials are those at which those phases coexist.", "At a charge of −1 the defect can capture a hole from the valence-band top, which frees 0.97 eV. The atoms then move, by 3.2 amu^½ Å in mass-weighted distance, and give 0.21 eV to phonons, so the emission peaks at 0.76 eV. By the forces that set off that motion, the phonons' mean energy is 26 meV, and so the Huang–Rhys factor is 8.0. That makes the band 0.17 eV wide at half its height in the cold, and 0.25 eV at 300 K. The two states' parabolas cross 0.70 eV up, which is the classical barrier to capture without light. Any error in HSE06's gap passes into these energies. This capture is at the level (0/−1), 0.97 eV above the valence-band top and 0.68 eV below the conduction-band bottom. That isn't among the levels above, since the state at a charge of 0 misses being stable by 0.13 eV where it comes nearest. In that state, with one unpaired electron and 57% of the atoms' spin on one P and one O, it has 1 P at 1.54 Å and 1 Ag at 2.43 Å, where P had 2 P at 2.17 Å and 1 Ag at 2.50 Å, and lies 0.7 Å off the site. Stiff modes rule the phonons' mean energy, so the Huang–Rhys factor is a lower bound. In our tests in GaN, this method's emission peaks were 0.15 to 0.9 eV too low."]}, "run_times": {"this_property": ["Our DFT code, r²SCAN single point (32 atoms, 18 k-points): 18 s on 4 vCPUs (Intel Xeon 6975P-C).", "Our DFT code, r²SCAN single point (32 atoms, 72 k-points): 4 s on one H100 GPU.", "Our DFT code, r²SCAN single point with band energies, 3 runs (32 atoms, 18 k-points): from 4 s (bands at 30 k-points) to 5 s (bands at 82 k-points) on one H100 GPU, summing to 14 s.", "Our DFT code, r²SCAN single point with band energies (32 atoms, 18 k-points, bands at 15 k-points): 47 s on 4 vCPUs (Intel Xeon 6975P-C).", "Our DFT code, r²SCAN single point with band energies, 2 runs (32 atoms): 8 s (18 k-points, bands at 15 k-points) and 19 s (30 k-points, bands at 4 k-points) on 16 vCPUs.", "Our DFT code, HSE06 single point with band energies (32 atoms, 18 k-points, bands at 4 k-points): 8.5 min on 32 vCPUs (Intel Xeon).", "Our DFT code, r²SCAN DFPT Γ-point phonons, permittivity and Born charges with their ground state (32 atoms, 48 k-points, 480-point k-mesh for the field's response in a reduced basis): 62 min on 32 vCPUs (AMD EPYC).", "pydefect, finite-size charge corrections, 12 runs: 2 to 4 s each on 4 vCPUs (Intel Xeon), summing to 34 s.", "Its runs, timed or not, include those on the perfect crystal, and any on an element, but not those behind its hull of competing phases."]}}